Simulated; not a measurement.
{"series": "The residual resistivity of W (bcc) with S on sites of W", "what_changes": "their number", "about": "These values are gathered from the members' own records, and the series may have further members that aren't given here. A pair of members is compared in the methods that have both. The methods disagree on it if two put it in opposite orders, each by more than any stated margin, and it's otherwise too close to tell if one is within that margin. Signs are counted likewise. A percentage is null where the mean size is within the margin. Agreement between methods doesn't show that they're right.", "quantities": [{"quantity": "the residual resistivity, in µΩ·cm", "methods_and_checks": ["The Kubo–Greenwood formula on plane-wave DFT in VASP, with our own extrapolation from an added scattering rate η to none, in three random supercells of about 200 sites, with their atoms at rest after relaxations by a learned potential and then PBEsol. The cells' scatter leaves a value unsure by several per cent or more, in all the methods alike, so close members' order is unsure. We didn't calculate whether a crystal would hold so much disorder. We compared about 680 of our results with about 3 defects for each 100 sites, in PBEsol, with the dilute limit by another method and program, which they needn't match exactly. In hosts with ample carriers, about 530 defects with no spin gave a median of 0.99 times that limit, with four fifths between 0.78 and 1.22 times, and all between 0.3 and 2.5. Another 70 weak scatterers, whose limit is under 5 µΩ·cm, gave 0.8 to 2.3 times, and 34 that were run with spin 0.2 to 1.9. In semimetals and other hosts with few carriers, 46 gave 0.1 to 3.3 times. That leaves out the cases that we call unresolved and ten whose guests lay in another place, and no larger amount was compared. The functionals share these errors, so their spread is no bound on them. This method narrowly passed its lab check on crystals. r²SCAN (or PBEsol, for three with moments) was off by a factor of 1.32 on average, where our limit for passing is 1.35, against the measured residual resistivities of 21 crystals with 2 to 26% of vacancies or solutes. It gave 0.6 to 1.3 times the measured value, but 3.5 times for one nitride whose perfect crystal is unstable. It put in the right order all ten pairs that differ only in amount, and whose measured values differ by over 20%. None had interstitials or exchanged atoms, and none was of NiAl, TiN, Ru, Mo, Rh or Ir."], "members": [{"member": "3.0 for each 100 of all its sites", "note": "Spin–orbit coupling, which these values lack, raised the resistivity of a lone defect of their sort by 46% in our other runs.", "r²SCAN": 37.4, "PBEsol": 34.3, "LDA": 33.6}, {"member": "6.0 for each 100 of all its sites", "note": "Spin–orbit coupling, which these values lack, raised the resistivity of a lone defect of their sort by 46% in our other runs. A relaxation stopped early, with forces of up to 0.13 eV/Å and pressures of up to 0.2 GPa.", "r²SCAN": 75.2, "PBEsol": 67.7, "LDA": 64.8}, {"member": "12.0 for each 100 of all its sites", "note": "Spin–orbit coupling, which these values lack, raised the resistivity of a lone defect of their sort by 46% in our other runs. A relaxation stopped early, with forces of up to 0.52 eV/Å and pressures of up to 0.4 GPa.", "r²SCAN": 108.0, "PBEsol": 103.0, "LDA": 101.0}], "agreement": {"margin": 2.0, "all methods": {"on_each_member's_sign": {"agree": 3, "disagree": 0}, "on_each_pair's_order": {"agree": 3, "disagree": 0}}, "PBEsol against r²SCAN": {"on_each_member's_sign": {"agree": 3, "disagree": 0}, "on_each_pair's_order": {"agree": 3, "disagree": 0}, "mean_difference": -5.2, "mean_absolute_difference_as_percent_of_the_mean_size": 7.1, "mean_absolute_difference_in_changes_between_members_as_percent_of_their_mean_size": 6.2}, "LDA against r²SCAN": {"on_each_member's_sign": {"agree": 3, "disagree": 0}, "on_each_pair's_order": {"agree": 3, "disagree": 0}, "mean_difference": -7.07, "mean_absolute_difference_as_percent_of_the_mean_size": 9.6, "mean_absolute_difference_in_changes_between_members_as_percent_of_their_mean_size": 9.3}}}]}